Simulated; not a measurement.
{"formula": "NaAu2O4", "space_group": "I4_1/a", "property": "magnetic ground state among collinear orders", "method": {"name": "r²SCAN", "program": "dft", "known_error": "On oxides and halides that come out as metals without a U in our tests, it told rightly whether a magnet has a net moment or is an antiferromagnet in 25 of 44, and gave moments to 32 of 38 that have no magnetic order. Its competing phases and elements may have used any of our builds. Put on one zero, their energies agreed within 0.13 meV per atom in nine of ten, but about one magnetic run in fifty ended in another state."}, "notes": ["The moments are spins alone, and a site's is that within a sphere whose radius is about 0.4 of its atom's shortest bond.", "The values with spin–orbit coupling rest on a further run, with no atom moved and the spins started along c. All the others leave it out.", "Without a U, r²SCAN can turn an insulating oxide or halide with moments into a metal.", "r²SCAN can give a metal moments that are too large, or that the real one lacks, and can choose the wrong order."], "caution": "Some of these results are doubtful; see the notes after them.", "values": {"magnetic_order": "ferromagnetic", "kind_of_order_is_decided_in_this_method": true, "net_moment_μB_per_formula_unit": 1.0, "magnetisation_T": 0.12, "site_moments_μB": {"Au": 0.12, "O": 0.17}, "spin_polarisation_at_fermi_level_percent": -100, "whole_band_gap_of_the_insulating_spin_eV": 2.21, "with_spin_orbit": {"sizes_of_spin_moments_μB": {"O": 0.16}, "net_spin_moment_μB_per_formula_unit": 0.95}, "without_it_on_the_same_k_points": {"sizes_of_spin_moments_μB": {"O": 0.17}, "net_spin_moment_μB_per_formula_unit": 1.0}, "list_of_orders": [{"order": "parallel spins", "energy_meV_per_magnetic_atom": 0}, {"order": "spins opposed in half of the O–O pairs at 2.68 Å", "energy_meV_per_magnetic_atom": 4.7}, {"order": "spins opposed in all of the O–O pairs at 2.68 Å", "energy_meV_per_magnetic_atom": 4.8}, {"order": "no moments", "energy_meV_per_magnetic_atom": 44}]}, "structure": {"origin_choice": 2, "cell": {"a": 6.13, "c": 10.176}, "sites": [["Na", "4a", 0, 0.25, 0.125], ["Au", "8d", 0, 0, 0.5], ["O", "16f", 0.1562, 0.0266, 0.3311]], "relaxed_in": "r²SCAN", "starting_structure": "a calculated one from the Alexandria database"}, "ground_state": {"method": "r²SCAN", "program": "dft", "energy_above_hull_meV_per_atom": 45}, "notes_on_the_results": {"notes": ["By their coarse meshes of k-points, the list's energies can be several meV off.", "The polarisation is averaged over about 0.1 eV, and is negative since it favours the minority spin.", "This is the lowest state found from nine collinear starts. The list's distances and energies, per Au, are from rougher runs with fewer k-points, on the structure relaxed from parallel spins. With the full k-points, and relaxed only where that promised a gain, the best other state lies 4.5 meV per Au higher.", "It is a half-metal, with its gap in the majority spin."]}}